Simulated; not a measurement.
{"formula": "InI2Br", "space_group": "P1", "property": "one free layer's structure and bands, and the energy to peel it off the crystal", "method": {"name": "r²SCAN+rVV10, with HSE06 for the gap that is marked so", "program": "dft", "known_error": "In our tests its exfoliation energies lay within the wide scatter of measurements for three crystals and 35% under the one measurement for a fourth, the gaps of 11 monolayers were on average a fifth narrower than tunnelling spectra give on a substrate (which itself narrows them), and the ionisation energies of three dichalcogenides were within 0.15 eV of the usual values on a substrate, so that with the narrow gaps their affinities came out 0.4 to 0.6 eV too large, while wide-gap BN's ionisation energy was 1.5 eV too small. Those tests were all without HSE06."}, "notes": ["Here k is in the reciprocal vectors of the layer's cell.", "The layer is polar, so its ionisation energies and affinities are for its lower face and then its upper one, by the heights in its structure.", "The layer's other figures leave out spin–orbit coupling.", "The shortest contact between the crystal's layers is I–Br.", "The layer was relaxed with about 14 Å of vacuum between its images, keeping its symmetry, and wasn't tested for distortions or unstable vibrations. Its cell is converged to about 0.3% by its stress, with any steps made between relaxations in fixed cells.", "The space group and the ground state are the bulk crystal's, as are the sizes of the errors in the later notes, though their warnings about the method hold for the layer too.", "The remaining notes are on the crystal's structure and ground state.", "The gap of a halide in r²SCAN+rVV10 is typically 25 to 35% too narrow, by our tests.", "With spin–orbit coupling a gap in r²SCAN+rVV10 is usually too narrow, so it needn't be nearer the real one than the gap without."], "caution": "Some of these results are doubtful; see the notes after them.", "values": {"exfoliation_energy_meV_per_Å2": 11.7, "exfoliation_energy_meV_per_atom": 64, "layer_band_gap_eV": 2.23, "layer_gap_is_direct": false, "layer_least_direct_gap_eV": 2.42, "layer_valence_top_at": "Γ", "layer_conduction_bottom_at": "k = (0.5, 0)", "layer_band_gap_hse06_eV": 2.77, "layer_band_gap_with_spin_orbit_eV": 1.95, "layer_ionisation_energy_eV": [6.5, 6.69], "layer_electron_affinity_eV": [4.27, 4.47], "layer_step_in_vacuum_level_eV": 0.2, "layer_magnetic_order": "none", "layer_thickness_between_outermost_nuclei_Å": 3.45, "layer_strain_when_freed_percent": {"least": 0.2, "greatest": 0.4}, "layer_spacing_in_the_crystal_Å": 6.72, "shortest_contact_between_layers_Å": 4.05}, "structure": {"free_layer": {"layer_group_in_its_standard_setting": "cm11", "cell": {"a": 7.058, "b": 7.158, "gamma": 119.54}, "columns": ["element", "x", "y", "height_Å"], "atoms": [["In", 0.6644, 0.6652, -0.027], ["In", 0.9992, 0.3348, -0.027], ["I", 0.3285, 0.6639, -1.727], ["I", 0.6645, 0.3361, -1.727], ["I", 0.9974, 0.0, -1.695], ["I", 0.6885, 0.0, 1.727], ["Br", 0.333, 0.3693, 1.511], ["Br", 0.9637, 0.6307, 1.511]], "relaxed_in": "r²SCAN+rVV10"}, "bulk_crystal": {"cell": {"a": 7.039, "b": 7.13, "c": 7.801, "alpha": 90.75, "beta": 115.87, "gamma": 119.44}, "sites": [["In", "1a", 0, 0, 0], ["In", "1a", 0.3375, 0.672, 0.0024], ["I", "1a", 0.1727, 0.2543, 0.752], ["I", "1a", 0.1819, 0.4188, 0.2574], ["I", "1a", 0.5007, 0.9197, 0.75], ["I", "1a", 0.8394, 0.5889, 0.7479], ["Br", "1a", 0.4522, 0.0467, 0.2334], ["Br", "1a", 0.8189, 0.7771, 0.2317]], "relaxed_in": "r²SCAN+rVV10", "starting_structure": "a calculated one from the Materials Project"}}, "ground_state": {"method": "r²SCAN+rVV10", "program": "dft", "energy_above_hull_meV_per_atom": 8, "magnetic_order": "none"}, "notes_on_the_results": {"notes": ["Where the edges lie is less sure than the gap, since other valleys may come close.", "In HSE06, by the DFT code, at the same positions and without spin–orbit coupling or a dipole correction, the layer's gap is 2.77 eV, indirect by 0.22 eV. The crystal's gap in HSE06 is 2.62 eV.", "In the DFT code's r²SCAN+rVV10, with no dipole correction, the layer's gap is 1.95 eV with spin–orbit coupling and 2.22 eV without."]}, "run_times": {"this_property": ["r²SCAN+rVV10 single point, 11 runs (8 atoms): from 16 s (12 k-points, cell with vacuum) to 31 s (4×4×4 k-mesh) on 4 vCPUs (Intel Xeon), summing to 4.3 min.", "r²SCAN+rVV10 relaxation in a fixed cell, 5 runs (8 atoms, 16 k-points, cell with vacuum): from 12 s to 34 s (both of those: 5 steps) on 16 vCPUs (Intel Xeon), summing to 93 s.", "r²SCAN+rVV10 single point with band energies, 4 runs (8 atoms, cell with vacuum): from 13 s (12 k-points, bands at 42 k-points) to 31 s (16 k-points, bands at 33 k-points) on 16 vCPUs, summing to 81 s.", "HSE06 single point with band energies (8 atoms, 12 k-points, bands at 5 k-points, cell with vacuum): 58 s on 32 vCPUs (Intel Xeon).", "HSE06 single point with band energies (8 atoms, 48 k-points, bands at 5 k-points): 45 s on 16 vCPUs (Intel Xeon).", "r²SCAN+rVV10+SOC single point with band energies, 2 runs (8 atoms, 12 k-points, cell with vacuum): 15 s (with a search for the band edges over many further k-points) and 33 s (bands at 10 k-points) on 16 vCPUs.", "Together these used 2.0 vCPU-hours."]}}